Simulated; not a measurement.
{"series": "The Co adatom on CoSi2 (fluorite)", "what_changes": "the face", "about": "These values are gathered from the members' own records, and the series may have further members that aren't given here. A pair of members is compared in the methods that have both. The methods disagree on it if two put it in opposite orders, each by more than any stated margin, and it's otherwise too close to tell if one is within that margin. Signs are counted likewise. A percentage is null where the mean size is within the margin. Agreement between methods doesn't show that they're right.", "quantities": [{"quantity": "its migration barrier in the easiest direction, in eV", "methods_and_checks": ["Plane-wave DFT, on the structures of each member's meta-GGA, which began from a learned potential's search. PBEsol and RPBE are single points. A migration barrier is the highest saddle of the lowest route found on which the defect advances without end, over the lowest form that has the same atoms, which needn't lie on that route. The faces are bare and relaxed, and are ideal cuts unless a note says otherwise. A plane's energy here is the mean of an ideal cut's two sides, so a single face of another plane can be lower. This method missed its lab check. The main method differed from 11 measured barriers of a metal's own adatom, on faces of Al, Cu, Ir, Rh and W, by 22% on average (9 too high), and gave no value for 1 more. Our limit for passing is 20%. Vacancies, formation energies and compounds' faces are unchecked."], "members": [{"member": "(111)", "note": "Its cell has 81 sites. On the potential it also had a lower form that was too wide, deep or tangled to be followed. In r²SCAN the Co vacancy on (111) forms for under 0.15 eV, so in equilibrium this face wouldn't stay as it was cut. In r²SCAN the Si adatom on (111) forms for under 0.15 eV, so in equilibrium this face wouldn't stay as it was cut.", "r²SCAN": 1.46, "PBEsol": 1.67, "RPBE": 1.41}, {"member": "(311)", "note": "Its cell has 85 sites. In r²SCAN the Co adatom on (311) rests at 0 K as Si vacancy, Si adatom and Co adatom, which is 0.05 eV lower, and its barrier counts from there. From the route's own lowest form its barrier is 1.07 eV in r²SCAN. The potential's search left paths untried or unsettled that might be lower. Its lowest form, or one on its route, disturbs atoms half a cell apart, and so feels its own image. A larger cell could change its energies by more than in our tests. No wider cell was run, for its cost. In r²SCAN the Co vacancy on (311) forms for under 0.15 eV, so in equilibrium this face wouldn't stay as it was cut. In r²SCAN the Si adatom on (311) forms for under 0.15 eV, so in equilibrium this face wouldn't stay as it was cut.", "r²SCAN": 1.25, "PBEsol": 1.5, "RPBE": 1.35}, {"member": "(331)"}]}, {"quantity": "its activation energy in the easiest direction, with its effective formation from the bulk at the exact composition, in eV", "methods_and_checks": ["Plane-wave DFT, on the structures of each member's meta-GGA, which began from a learned potential's search. PBEsol and RPBE are single points. A migration barrier is the highest saddle of the lowest route found on which the defect advances without end, over the lowest form that has the same atoms, which needn't lie on that route. The faces are bare and relaxed, and are ideal cuts unless a note says otherwise. A plane's energy here is the mean of an ideal cut's two sides, so a single face of another plane can be lower. This method missed its lab check. The main method differed from 11 measured barriers of a metal's own adatom, on faces of Al, Cu, Ir, Rh and W, by 22% on average (9 too high), and gave no value for 1 more. Our limit for passing is 20%. Vacancies, formation energies and compounds' faces are unchecked."], "members": [{"member": "(111)", "note": "Its cell has 81 sites. On the potential it also had a lower form that was too wide, deep or tangled to be followed. In r²SCAN the Co vacancy on (111) forms for under 0.15 eV, so in equilibrium this face wouldn't stay as it was cut. In r²SCAN the Si adatom on (111) forms for under 0.15 eV, so in equilibrium this face wouldn't stay as it was cut.", "r²SCAN": 2.01, "PBEsol": 2.7, "RPBE": 2.16}, {"member": "(311)", "note": "Its cell has 85 sites. In r²SCAN the Co adatom on (311) rests at 0 K as Si vacancy, Si adatom and Co adatom, which is 0.05 eV lower, and its barrier counts from there. From the route's own lowest form its barrier is 1.07 eV in r²SCAN. The potential's search left paths untried or unsettled that might be lower. Its lowest form, or one on its route, disturbs atoms half a cell apart, and so feels its own image. A larger cell could change its energies by more than in our tests. No wider cell was run, for its cost. In r²SCAN the Co vacancy on (311) forms for under 0.15 eV, so in equilibrium this face wouldn't stay as it was cut. In r²SCAN the Si adatom on (311) forms for under 0.15 eV, so in equilibrium this face wouldn't stay as it was cut.", "r²SCAN": 1.74, "PBEsol": 2.09, "RPBE": 1.62}], "agreement": {"margin": 0.05, "all methods": {"on_each_member's_sign": {"agree": 2, "disagree": 0}, "on_each_pair's_order": {"agree": 1, "disagree": 0}}, "PBEsol against r²SCAN": {"on_each_member's_sign": {"agree": 2, "disagree": 0}, "on_each_pair's_order": {"agree": 1, "disagree": 0}, "mean_difference": 0.52, "mean_absolute_difference_as_percent_of_the_mean_size": 27.7, "mean_absolute_difference_in_changes_between_members_as_percent_of_their_mean_size": 125.9}, "RPBE against r²SCAN": {"on_each_member's_sign": {"agree": 2, "disagree": 0}, "on_each_pair's_order": {"agree": 1, "disagree": 0}, "mean_difference": 0.015, "mean_absolute_difference_as_percent_of_the_mean_size": 7.2, "mean_absolute_difference_in_changes_between_members_as_percent_of_their_mean_size": 100.0}}}]}